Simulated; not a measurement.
{"formula": "RbMnF3", "space_group": "Pm-3m", "property": "relaxed structure and ground state", "method": {"name": "PBE0", "program": "dft", "in_general": "The crystal is relaxed with density functional theory in a plane-wave PAW code, using PBE0, a hybrid functional with a quarter of exact exchange, with spin. DFT starts from a learned potential's guess (PET-MAD or PET-OMat) where that lies near the starting structure, and from the starting structure too where the guess goes far. A few collinear magnetic orders are tried wherever a moment survives, and the relaxation keeps the starting symmetry unless such an order lowers it. All this is at 0 K, for perfectly ordered crystals, without zero-point energy, spin–orbit coupling, a Hubbard U or long-range dispersion forces. Here r²SCAN relaxes each crystal first and searches its magnetic orders. PBE0 then relaxes it again on a coarser k-mesh, and its energy is corrected to the usual mesh by the change that r²SCAN shows between the two. In HSE06, where we tested it, that leaves an error of about 2 meV per atom in an insulator, and up to 20 in a metal. Where both functionals give a crystal no moments and a gap of over 0.15 eV, and r²SCAN shows that the coarser mesh displaces its structure, that is corrected in the same way."}, "values": {"volume_Å3_per_atom": 15.41, "density_g_per_cm3": 4.25, "formation_energy_eV_per_atom": -2.955, "band_gap_eV": 6.24, "least_direct_gap_eV": 6.32, "magnetic_order": "antiferromagnetic", "net_spin_moment_μB_per_formula_unit": 0.0, "largest_atomic_spin_moment_μB": 4.28}, "structure": {"cell": {"a": 4.256}, "sites": [["Rb", "1a", 0, 0, 0], ["Mn", "1b", 0.5, 0.5, 0.5], ["F", "3c", 0, 0.5, 0.5]], "relaxed_in": "PBE0", "starting_structure": "a calculated one from the Materials Project", "before_relaxation": {"space_group": "Pm-3m", "cell": {"a": 4.232}, "sites": [["Rb", "1a", 0, 0, 0], ["Mn", "1b", 0.5, 0.5, 0.5], ["F", "3c", 0, 0.5, 0.5]]}}, "notes_on_the_results": {"notes": ["Relaxed RbMnF₃: space group Pm-3m, 5 atoms in the primitive cell, 15.41 Å³ per atom, 4.25 g/cm³", "Neighbours: Rb has 12 F at 3.01 Å [RbF₁₂ cuboctahedron]. Mn has 6 F at 2.13 Å [MnF₆ octahedron]. F has 2 Mn at 2.13 Å (180° apart) and 4 Rb at 3.01 Å. The shortest Rb–Mn distance is 3.69 Å.", "Formation energy: −2.955 eV per atom, from bcc Rb (space group Im-3m), antiferromagnetic δ-Mn (space group Im-3m, not its usual form) and F₂ molecules.", "Magnetism: antiferromagnetic, with no net moment. Spins are opposed in all of the Mn–Mn pairs at 4.26 Å and in none at 6.02 Å. The spins form alternating (111) layers, 2.5 Å apart. The pairs that F bridges at over 140° are Mn–F–Mn at 4.26 Å (180°), all opposed. The moments within atomic spheres, whose radii are about 0.4 of each atom's shortest bond and so grow with it, are Mn ±4.28 μB. r²SCAN searched the magnetic orders from four collinear starts, and its best with opposed spins was then relaxed in PBE0, as were parallel spins. In PBE0 it lies 29 meV per Mn below them. In r²SCAN itself, the best order with opposed spins lies 46 meV per Mn below parallel spins.", "r²SCAN had relaxed the crystal to 15.18 Å³ per atom.", "Band gap (PBE0): 6.24 eV, indirect. The least direct gap is 6.32 eV. That is in the zone of the magnetic cell, which is twice as large as the crystal's primitive cell and folds its bands. On this structure r²SCAN's gap is 3.73 eV, and its least direct gap is 3.83 eV."]}, "run_times": {"this_calculation": ["r²SCAN single point, 13 runs (spin-polarised): from 3 s (5 atoms, 108 k-points) to 13 s (10 atoms, 6×6×6 k-mesh) on 4 vCPUs, summing to 82 s.", "r²SCAN relaxation (5 atoms, 108 k-points, spin-polarised, 6 steps): 11 s on 4 vCPUs (AMD EPYC).", "PBE0 single point, 4 runs (spin-polarised): from 6 s (5 atoms, 54 k-points) to 14 s (10 atoms, 3×3×3 k-mesh) on 16 vCPUs (AMD EPYC), summing to 39 s.", "PBEsol+U single point, 2 runs (spin-polarised): 2 s (5 atoms, 32 k-points) and 3 s (10 atoms, 16 k-points) on 4 vCPUs (AMD EPYC).", "PBE0 relaxation, 2 runs (spin-polarised, 4 steps): 21 s (5 atoms, 54 k-points) and 57 s (10 atoms, 3×3×3 k-mesh) on 16 vCPUs (AMD EPYC).", "r²SCAN single point with band energies, 2 runs (10 atoms, 6×6×6 k-mesh, spin-polarised): 9 s (bands at 12 k-points) and 11 s (bands at 32 k-points) on 4 vCPUs (AMD EPYC).", "PBE0 single point with band energies (10 atoms, 3×3×3 k-mesh, bands at 1 k-point, spin-polarised): 15 s on 16 vCPUs (Intel Xeon).", "Together these used 43 vCPU-minutes."]}}